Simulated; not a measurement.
{"formula": "ScTaO4", "space_group": "P2/c", "property": "point defect", "of": {"defect": "F on O's site", "site": ["O", "4g", 0.2358, 0.1159, 0.5944]}, "method": {"name": "r²SCAN supercell at one k-point, searched from several starting structures in PBEsol, corrected for its size, and set against HSE06's band edges, with the energies of the states that are stable or nearly so from a larger supercell of 240 atoms", "program": "VASP 6.6.1, with our DFT code for the band edges and the permittivity, and pydefect 0.10.1 for the correction", "known_error": "Twenty donors' levels were 0.15 eV from measured ones on average, but the seven deeper than 0.1 eV were 0.4 off and the worst 1.4; formation energies were 0.5 eV off for Schottky and Frenkel pairs, nearly all in halides, and a like calculation of neutral oxygen vacancies was 0.8 eV off; those tests had no larger supercell."}, "notes": ["The remaining notes are on the crystal's structure and ground state.", "In a wide-gap oxide of Ti, V, Nb, Ta, Mo or W, the gap in r²SCAN is typically 0 to 15% below the measured edge of absorption, by our tests."], "caution": "Some of these results are doubtful; see the notes after them.", "structure": {"cell": {"a": 4.806, "b": 5.69, "c": 5.111, "beta": 91.41}, "sites": [["Sc", "2e", 0, 0.177, 0.25], ["Ta", "2f", 0.5, 0.6777, 0.25], ["O", "4g", 0.2358, 0.1159, 0.5944], ["O", "4g", 0.2824, 0.3932, 0.0646]], "relaxed_in": "r²SCAN", "starting_structure": "a calculated one from the Materials Project"}, "values": {"host_band_gap_eV": 5.8, "stable_charges": [1, 0, -1], "transition_levels": [{"charges": "+1/0", "above_valence_band_eV": 4.67, "below_conduction_band_eV": 1.13, "kind": "electron localised at the defect"}, {"charges": "0/-1", "above_valence_band_eV": null, "below_conduction_band_eV": null}], "formation_energy_with_fermi_level_at_valence_band_top_eV": {"+1": -3.7, "0": 0.97, "-1": 6.23}, "formation_energy_with_fermi_level_in_mid_gap_eV": -0.8, "growth_for_these_energies": {"favours_the_defect": "most", "chemical_potentials_from_elements_at_0_K_eV": {"F": -4.54, "O": -4.37}, "in_equilibrium_with": ["elemental Ta", "solid ScF₃ from the Materials Project", "solid Ta₄O₅ (structure by analogy)"]}, "unpaired_electrons": {"+1": 0, "0": 1, "-1": 0}, "capture_of_a_carrier": {"charge_before": 0, "captures": "hole", "zero_phonon_line_eV": 4.67, "relaxation_energy_eV": 1.0, "mean_phonon_energy_meV": 81, "huang_rhys_factor": 12.3, "classical_barrier_to_nonradiative_capture_eV": 3.37, "emission_peak_if_radiative_eV": 3.67, "emission_width_at_300_K_eV": 0.7}}, "ground_state": {"method": "r²SCAN", "program": "our DFT code", "energy_above_hull_meV_per_atom": 0, "magnetic_order": "none"}, "notes_on_the_results": {"notes": ["Charges from +1 to −1 were calculated, in a supercell of 96 atoms whose images lie 11.2 Å apart. There, at one mean-value k-point, away from Γ, VASP relaxed 30 defect structures with PBEsol, and then, with r²SCAN, the best at each charge that the defect held. A relaxation stops, often at its first step in the second functional, once it is predicted to gain under 4 meV more in the first or 8 meV in the second, and that gain is counted. One that runs out of steps may have up to 50 meV left. The size correction (after Kumagai and Oba) uses a static permittivity of 19 to 28 by axis. Each of two sites of O had its own search through the charges. The numbers here are for the site O1, on which the defect costs least in r²SCAN, to within 0.05 eV, at a charge of 0.", "Aligned by the mean electrostatic potential, HSE06's valence-band top lies 0.70 eV below r²SCAN's, and its conduction-band bottom 0.45 eV above r²SCAN's, whose gap is 4.65 eV with the supercell's settings. These values leave out spin–orbit coupling, which hardly changes the ground state's gap. Unless it is said below, a deep level stays put while those edges move, so its depth changes by that edge's shift.", "With r²SCAN, VASP also relaxed the states that are stable or nearly so in a larger supercell, of 240 atoms whose images lie 15.4 Å apart, and corrected them likewise. That changed their energies by +0.01 eV at +1, −0.03 eV at 0 with the electron trapped and +0.10 eV at −1. The results include those changes, while the structures, the relaxation that follows a capture and any other state's energy are the first cell's. Counting from the valence-band top, the first cell alone gave (+1/0) at 4.70 eV; (0/−1) unsettled at 5.14 eV.", "At the level (+1/0) the electron is localised on a single Ta (one with 1 F and 5 O neighbours). Its energy is taken from the orbital that it fills, in the distorted cell with that orbital empty, since r²SCAN would spread it out, and moves with the conduction-band bottom from r²SCAN to HSE06. The level (0/−1) isn't settled, since if the localised electron comes out too deep, it comes out too near the conduction band. The crossing (+1/−1) doesn't depend on that, and lies 4.97 eV above the valence-band top.", "At a charge of +1, it has 1 Ta at 2.08 Å and 2 Sc at 2.20 to 2.32 Å, where O had 1 Ta at 1.89 Å and 2 Sc at 2.10 to 2.18 Å. At a charge of −1, it has 2 Sc at 2.15 to 2.25 Å and 1 Ta at 2.22 Å, where O had 1 Ta at 1.89 Å and 2 Sc at 2.10 to 2.18 Å. At a charge of 0 the defect has the localised electron. 75% of its orbital is on one Ta. The Ta's 5 bonds to O, of 1.88 to 2.11 Å, lengthen by between 0.01 and 0.12 Å, and its bond to F, of 2.08 Å, lengthens by 0.06 Å.", "At a charge of 0 the defect can capture a hole from the valence-band top, which frees 4.67 eV. The atoms then move, by 1.5 amu^½ Å in mass-weighted distance, and give 1.00 eV to phonons, so the emission peaks at 3.67 eV. Of that relaxation, 0.31 eV is the correction for the cell's size, mostly for the ions' polarisation beyond it. The motion and its forces are only those within the cell. By the forces that set off that motion, the phonons' mean energy is 81 meV, and so the Huang–Rhys factor is 12. That makes the band 0.67 eV wide at half its height in the cold, and 0.70 eV at 300 K. The two states' parabolas cross 3.4 eV up, which is the classical barrier to capture without light. Any error in HSE06's gap passes into these energies. Stiff modes rule the phonons' mean energy, so the Huang–Rhys factor is a lower bound. The hole is taken from its band's edge, though by this method it first traps itself in this crystal, by 0.59 eV, which would lower the zero-phonon line by as much. In our tests in GaN, this method's emission peaks were 0.15 to 0.9 eV too low.", "The levels on the other site are only for information, and are from r²SCAN's energies in the first supercell, counted from HSE06's valence-band top. On O2 it costs as much in mid-gap, and has (+1/0) at 4.89 eV; (0/−1) unsettled at 5.30 eV; (−1/−3) at 5.44 eV.", "By this method an electron also traps itself in the perfect crystal, by 0.41 eV, so no more than the rest of its depth binds it to the defect.", "These numbers aren't settled, and are only for information. Counted from the valence-band top, the runs put the level (0/−1) at 5.27 eV.", "F₂ and O₂ are taken as no richer than at 1000 K and 1 bar, and all else is at 0 K. With the Fermi level less than 3.70 eV above the valence-band top its energy is below zero, so it would form until it had pushed the Fermi level back.", "The charge 0 is stable by only 0.30 eV, which is within this method's error, so it may not be stable at all. Only the nearest neighbours are listed, so longer bonds may be left out. An element's sites are numbered in the order in which the structure lists them. In such a compound of Ta, HSE06's gap may be too wide as well as too narrow, and the levels' depths err with it. The edges' error also passes into the formation energies of charged states, and of those with a shallow or localised carrier.", "The remaining notes are on the crystal's structure and ground state.", "Learned potentials relaxed some other structures of this formula and put them higher, and DFT didn't calculate them, so one may still be lower."]}, "run_times": {"this_property": ["Our DFT code, r²SCAN single point (12 atoms, 72 k-points): 14 s on 4 vCPUs (AMD EPYC 7R43).", "Our DFT code, HSE06 single point with band energies (12 atoms, 40 k-points, bands at 13 k-points): 68 s on 16 vCPUs (AMD EPYC).", "Our DFT code, r²SCAN single point with band energies (12 atoms, 144 k-points, bands at 4 k-points): 10 s on 4 vCPUs (AMD EPYC).", "Our DFT code, r²SCAN DFPT Γ-point phonons, permittivity and Born charges with their ground state (12 atoms, 72 k-points, further k-points of its own for the field's response): 18 s on 16 vCPUs (AMD EPYC).", "pydefect, finite-size charge corrections, 45 runs: 2 to 4 s each on 4 vCPUs, summing to 1.7 min.", "Its runs, timed or not, include those on the perfect crystal, and any on an element, but not those behind its hull of competing phases."]}}